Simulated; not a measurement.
{"formula": "RhSi64", "space_group": "P-43m", "property": "magnetic ground state among collinear orders", "method": {"name": "r²SCAN", "program": "dft", "known_error": "On metals with no moment on V to Ni or in an f shell in our tests, it told rightly whether a magnet has a net moment or is an antiferromagnet in 4 of 7, gave moments to 7 of 18 that have no magnetic order, and made weak magnets' moments several times too large. Its competing phases and elements may have used any of our builds. Put on one zero, their energies agreed within 0.13 meV per atom in nine of ten, but about one magnetic run in fifty ended in another state."}, "notes": ["The moments are spins alone, and a site's is that within a sphere whose radius is about 0.4 of its atom's shortest bond."], "caution": "Some of these results are doubtful; see the notes after them.", "structure": {"cell": {"a": 10.897}, "sites": [["Rh", "1a", 0, 0, 0], ["Si", "4e", 0.1297, 0.1297, 0.1297], ["Si", "4e", 0.2527, 0.2527, 0.2527], ["Si", "4e", 0.6249, 0.6249, 0.6249], ["Si", "4e", 0.7497, 0.7497, 0.7497], ["Si", "6f", 0.2496, 0, 0], ["Si", "6g", 0.2501, 0.5, 0.5], ["Si", "12h", 0.2496, 0.5, 0], ["Si", "12i", 0.125, 0.125, 0.6257], ["Si", "12i", 0.3757, 0.3757, 0.1247]], "relaxed_in": "r²SCAN", "starting_structure": "a calculated one from the Open Quantum Materials Database"}, "values": {"magnetic_order": "antiferromagnetic", "kind_of_order_is_decided_in_this_method": false, "net_moment_μB_per_formula_unit": 0.0, "site_moments_μB": {"Rh": [0.36, -0.36]}, "list_of_orders": [{"order": "the ground state's order (spins opposed in all of the Rh–Rh pairs at 10.90 Å)", "energy_meV_per_magnetic_atom": -2.8}, {"order": "parallel spins", "energy_meV_per_magnetic_atom": 0}, {"order": "spins opposed in 2/3 of the Rh–Rh pairs at 10.90 Å", "energy_meV_per_magnetic_atom": 6.0}, {"order": "spins opposed in 1/3 of the Rh–Rh pairs at 10.90 Å", "energy_meV_per_magnetic_atom": 6.4}]}, "ground_state": {"method": "r²SCAN", "program": "dft", "energy_above_hull_meV_per_atom": 42}, "notes_on_the_results": {"notes": ["By their coarse meshes of k-points, the list's energies can be several meV off.", "The magnetic order is undecided, since the lowest states are too close to rank with confidence. One of them has a net moment of 0.9 μB per formula unit, and the values are for another. Spins are opposed in all of the Rh–Rh pairs at 10.90 Å and in none at 15.41 Å. The spins form alternating (111) layers, 6.3 Å apart. With its spins parallel, the net moment is 0.93 μB per formula unit, which counts the spin outside the spheres too. DFT often gives a metal weak moments that the real one lacks, so this one's may not be real.", "This is the lowest state found from five collinear starts. The list's distances and energies, per Rh, are from rougher runs with fewer k-points, on the structure relaxed from parallel spins. With the full k-points, and relaxed only where that promised a gain, this state lies 1.9 meV per Rh below parallel spins. Relaxing this order promised next to no gain, so its structure is the one to which the parallel start relaxed. The list leaves out the state without moments, which lies at +19.1.", "The ground state's Fermi level lies about 0.2 eV below a gap of about 0.4 eV, with 2 holes between them for every 130 atoms.", "The ground state leaves out spin–orbit coupling, which is strong on Rh, and can change or remove the moments, and with them the order and any gap."]}}